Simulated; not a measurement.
{"formula": "Mg3Zr2In3", "space_group": "Pmmm", "property": "orbital make-up of the electronic states", "method": {"name": "r²SCAN, with Löwdin's projections of the states", "program": "our DFT code", "known_error": "In our tests on 61 crystals, our DFT code and VASP agreed within 0.05 eV on a centre and 1 point on a share nine times in ten, but another choice of orbitals often changes a share by 10 to 60% of itself, and typically moves a centre by 0.1 eV, or by 0.3 for an early metal's d and 0.7 for a metal's p."}, "notes": ["Our DFT code projects the states on free atoms' orbitals, made orthogonal by Löwdin's method, and our own script averages over energy, so counts and shares are approximate.", "A shell's centre is the mean energy of the middle 80% of its filled states, over all its element's atoms, and its marks are the means around their 10% and 90% points. Its count includes its share of the bonds, so a formally empty shell has one too.", "Energies are from the Fermi level, and states are counted down to −17 eV. A shell may have gaps between its marks, so its centre is a mean and needn't be a level. Weight in a distant band can pull a mark far out, and the centre too.", "Densities of states are of both spins, and are converged to about 5%, except beside narrow peaks and in dips. Those at the Fermi level are averaged over about 0.1 eV, so beside a steep edge they take in its tail.", "The rest of the states lies in shells that aren't named, such as most elements' outer s, or in no orbital, as between the atoms. Most metals' empty p shells aren't projected on, so their neighbours' counts and shares take in part of that weight.", "These states are calculated without spin–orbit coupling, which would split In 5p."], "structure": {"cell": {"a": 4.416, "b": 4.465, "c": 8.687}, "sites": [["Mg", "1a", 0, 0, 0], ["Mg", "2s", 0.5, 0, 0.2465], ["Zr", "2r", 0, 0.5, 0.2544], ["In", "1c", 0, 0, 0.5], ["In", "1f", 0.5, 0.5, 0], ["In", "1h", 0.5, 0.5, 0.5]], "relaxed_in": "r²SCAN", "starting_structure": "a calculated one from the Alexandria database"}, "values": {"filled_shells": {"Zr 4d": {"electrons_per_atom": 3.5, "centre_eV": -1.57, "lower_mark_eV": -4.3, "upper_mark_eV": -0.3}, "In 5s": {"electrons_per_atom": 1.2, "centre_eV": -6.02, "lower_mark_eV": -8.2, "upper_mark_eV": -2.9}, "In 5p": {"electrons_per_atom": 2.7, "centre_eV": -2.76, "lower_mark_eV": -6.1, "upper_mark_eV": -1.0}}, "states_at_the_fermi_level_per_eV_per_atom": 0.37, "mean_states_per_eV_per_atom_in_ranges_from_the_fermi_level": {"−1.5 to 0 eV": 0.56, "−0.3 to 0 eV": 0.38, "0 to 0.3 eV": 0.33, "0 to 1.5 eV": 0.45}, "shares_at_the_fermi_level_percent": {"Zr 4d": 69, "In 5p": 17, "In 5s": 1, "the rest": 13}, "states_at_the_fermi_level_per_eV_per_atom_of_its_element": {"Zr 4d": 1.01, "In 5s": 0.011, "In 5p": 0.16}}, "ground_state": {"method": "r²SCAN", "program": "our DFT code", "energy_above_hull_meV_per_atom": 9, "magnetic_order": "none"}, "notes_on_the_results": {"notes": ["Within 1.5 eV of the Fermi level the density of states, per eV and atom and averaged over about 0.1 eV, is highest (0.76) at −1.30 eV. It stays above half of that from −2.68 to −0.33 eV, which reaches beyond those 1.5 eV. Within 1.5 eV of the Fermi level it is lowest (0.28) at +0.55 eV.", "The remaining notes are on the crystal's structure and ground state.", "The crystal lies 9 meV per atom above another structure of this formula, one built by analogy with a form of Zr₂Zn₃Ga₃, in space group Pmmm too but with its atoms arranged differently."]}, "run_times": {"this_property": ["Our DFT code, r²SCAN single point with density of states (8 atoms, 256 k-points, 1,800-point k-mesh for the density of states): 14 s on 16 vCPUs (AMD EPYC)."]}}